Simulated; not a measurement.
{"formula": "CaMgGe2O6", "space_group": "C2/c", "property": "point defect", "of": {"defect": "Li on Mg's site"}, "method": {"name": "HSE06 supercell at one k-point, with the atoms held where r²SCAN left them after a search in PBEsol, and corrected for its size", "program": "VASP 6.6.1, with our DFT code for the band gap and the permittivities, and pydefect 0.10.1 for the correction", "known_error": "Only two deep acceptors' levels were checked, which were 0.06 and 0.13 eV deeper than measured; it binds localised holes less deeply than our study in r²SCAN, by up to 2 eV in the widest gaps."}, "notes": ["Charges from +3 to −1 were calculated, in a supercell of 80 atoms whose images lie 10.1 Å apart. There, at one mean-value k-point, away from Γ, VASP relaxed 18 defect structures with PBEsol, and then, with r²SCAN, the best at each charge that the defect held. A relaxation stops, often at its first step in the second functional, once it is predicted to gain under 4 meV more in the first or 8 meV in the second, and that gain is counted. One that runs out of steps may have up to 50 meV left. The size correction (after Kumagai and Oba) uses a static permittivity of 8.4 to 9.5 by axis.", "This Li has no valence electron left to give once the defect's charge is −1, so at +3 the further holes are on the host's atoms, some of which may have formed a new bond. Only the nearest neighbours are listed, so longer bonds may be left out.", "The remaining notes are on the crystal's structure and ground state.", "The gap in r²SCAN is typically 20 to 30% too narrow, by our tests."], "caution": "Some of these results are doubtful; see the notes after them.", "values": {"host_band_gap_eV": 5.17, "stable_charges": null, "transition_levels": [{"charges": "+3/+2", "above_valence_band_eV": 0.34, "below_conduction_band_eV": 4.84}, {"charges": "+2/-1", "above_valence_band_eV": null, "below_conduction_band_eV": null}]}, "structure": {"cell": {"a": 10.124, "b": 8.95, "c": 5.432, "beta": 105.28}, "sites": [["Ca", "4e", 0, 0.1949, 0.25], ["Mg", "4e", 0, 0.5886, 0.25], ["Ge", "8f", 0.2156, 0.0991, 0.7727], ["O", "8f", 0.1081, 0.4089, 0.1333], ["O", "8f", 0.1355, 0.2633, 0.6591], ["O", "8f", 0.1411, 0.0286, 0.0144]], "relaxed_in": "r²SCAN", "starting_structure": "a calculated one from the Materials Cloud three-dimensional crystals database, as copied in the data set Massive Atomic Diversity"}, "ground_state": {"method": "r²SCAN", "program": "our DFT code", "energy_above_hull_meV_per_atom": 0, "magnetic_order": "none"}, "notes_on_the_results": {"notes": ["VASP then ran HSE06 on five of the defect's structures and on the perfect cell, with the atoms held. Those are the states that were stable in r²SCAN or might become so, and the hybrid hasn't tested any other charge. The valence-band top is the perfect cell's highest level, moved by r²SCAN's step from its k-point to the true top, and the gap of 5.2 eV is HSE06's by our DFT code.", "The study in r²SCAN has these doubts. The closed shell at a charge of +1 came out unstable beside a stable open one, from whose structure it wasn't started. So a lower form or spin of it may have been missed, and its energy and levels aren't settled. By this method a hole also traps itself in the perfect crystal, by 0.79 eV, so no more than the rest of its depth binds it to the defect. The hybrid ran only on its structures, so a level beside a charge of +1 isn't settled here either.", "As the Fermi level rises through the gap, the defect's charge seems to go from +3 to +2, then −1. (+3/+2) lies 0.34 eV above the valence-band top and 4.84 eV below the conduction-band bottom. (+2/−1) isn't settled, and came out 1.08 eV above the valence-band top and 4.09 eV below the conduction-band bottom. It takes more than one electron at once (negative U), and there the charge +1 lies 0.25 eV higher and 0 lies 0.17 eV higher.", "Counting from the valence-band top, the study from r²SCAN's energies, in the same gap, has (+3/+2) at 0.22 eV; (+2/0) unsettled at 0.72 eV; (0/−1) at 1.52 eV. That study's energy at a charge of 0 isn't plain r²SCAN's, whose self-interaction tends to spread a carrier. The trapped hole's energy is taken from its orbital, as calculated in the same structure without that carrier. Not all of that study's levels are settled.", "At a charge of −1, it has 6 O at 2.09 to 2.19 Å, where Mg had 6 O at 2.06 to 2.13 Å. At a charge of +2, with one unpaired electron and 66% of the atoms' spin on one O, it has 4 O at 1.88 to 2.01 Å, where Mg had 6 O at 2.06 to 2.13 Å (of which 2 O are now 2.30 to 2.45 Å away), and lies 0.5 Å off the site, and one O atom has moved 1.7 Å off its site. At a charge of +3, it has 4 O at 1.84 to 1.96 Å, where Mg had 6 O at 2.06 to 2.13 Å (of which 2 O are now 2.42 to 2.46 Å away), and lies 0.6 Å off the site, and one O atom has moved 1.9 Å off its site.", "At a charge of +3, HSE06 leaves a force of 1.6 eV/Å, net of any in the perfect cell, on an atom, so that state might gain up to some tenths of an eV by relaxing. With self-interaction taken out, the study in r²SCAN traps a hole 1.52 eV from the valence-band top, at a charge of 0. Methods can differ by half an eV or more on such a carrier, even on one structure.", "In the study in r²SCAN, the last hole at a charge of +3 is bound hardly more deeply, if at all, than one that traps itself in the perfect crystal, which gains 0.79 eV with its self-interaction avoided. So it may belong or pass to the host, and that charge may not be stable. HSE06 often makes so wide a gap too narrow, by a few tenths of an eV or, in the widest, by over 2 eV, so levels may lie further from one edge or both than is given, and one just inside the true gap may be missed."]}, "run_times": {"this_property": ["Our DFT code, r²SCAN single point (20 atoms, 48 k-points): 13 s on 4 vCPUs (AMD EPYC).", "Our DFT code, HSE06 single point with band energies (20 atoms, 30 k-points, bands at 1 k-point): 58 s on 16 vCPUs (AMD EPYC).", "Our DFT code, r²SCAN single point with band energies (20 atoms, 90 k-points, bands at 4 k-points): 18 s on 4 vCPUs (AMD EPYC).", "Our DFT code, r²SCAN DFPT Γ-point phonons, permittivity and Born charges with their ground state (20 atoms, 48 k-points, further k-points of its own for the field's response): 53 s on 16 vCPUs (Intel Xeon).", "pydefect, finite-size charge corrections, 30 runs: 1 to 3 s each on 4 vCPUs, summing to 60 s.", "Its runs, timed or not, include those on the perfect crystal, and the semilocal search for the defect's structures."]}}